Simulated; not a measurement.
{"subject": "A step of wet etching: the Si–As bond of SiF₃–AsH₂, attacked in water by water, with 3 further water molecules", "context": "The cluster is a free molecule that stands for one site of arsenic-doped silicon, with no lattice to hold it. The etchant is met in rinses and every aqueous bath. Clusters and etchants are crossed systematically, so this needn't be a workable etch, and one step's rate isn't a film's etch rate.", "cluster_smiles": "F[Si:1](F)(F)[AsH2:2]", "etchant_smiles": "[OH2:3]", "numbered_atoms": "1 is the centre, 2 leaves it, and 3 or an atom like it attacks. Protons on N, O, S and halogens are free to move, so the names are of the starting forms.", "total_charge": 0, "method": {"search": "A learned potential (OrbMol-v2), with a correction for the solvent that we fitted to DFT, searched at random for the complexes, intermediates and saddles, with protons passing directly or by way of the other molecules. It kept only paths on which the named etchant breaks the named bond, though a water may bind the centre too, and which leave the cluster's other bonds whole. So an attack by another of the molecules, on another bond or on a capping group may be faster. Most of that search ran on a quicker network that we taught to copy the potential, which then refined the lowest. All structures are closed shells, so no path by way of radicals, or of the solid's own electrons and holes, was searched.", "structures_and_vibrations": "B3LYP-D4 in PySCF, in a C-PCM continuum of water with SMD's radii (but at least 2 Å for metals), then converged the lowest candidates, followed each saddle downhill to both its ends by relaxations in short steps, and gave the vibrations, by differences of its forces. Its basis is def2-SVP on H to F, and def2-TZVP on heavier atoms without the main groups' f functions, with diffuse functions on N, chalcogens and halogens. Every structure, vibration and energy here is from DFT or beyond. ", "energies": "Final energies are single points by PySCF, in the def2-TZVPD basis with density fitting, in SMD's continuum of water at 25 °C, with SMD18's radii for Br and I and at least 2 Å for each metal. Elements past Kr have def2's scalar-relativistic core potentials, and there is no other relativity, no spin–orbit coupling and no counterpoise correction. The second continuum is C-PCM, with 1.2 times the van der Waals radii (1.32 Å for H, and at least 2.4 Å for metals) and no surface tensions. The values in a vacuum are on the same structures. There most ions with two or more negative charges don't bind their last electrons, which only the basis holds in. CCSD(T) is a composite estimate of its basis limit in a vacuum, with ωB97M-V's solvation energy added: Hartree–Fock in quadruple zeta, MP2's correlation extrapolated from triple and quadruple zeta (both by PySCF), and Psi4's DLPNO-CCSD(T) less its local MP2 in triple zeta, with its normal cut-offs, but for a tight one on pairs and looser ones on triples. The bases are jun-cc-pV(n+d)Z for H, B to F and Al to Cl, cc-pwCVnZ for the d block, and aug-cc-pwCVnZ less its highest diffuse shell for the heavier p block, with core potentials from Cu on. The d block's outer cores and the heavier p block's d shells are correlated, and other cores are frozen. On 14 small reactions of ours, the local approximation was 0.014 eV (0.6% of their mean size) from canonical CCSD(T) on average, and at most 0.04 eV (3%), and bound every complex a little too weakly.", "charges_and_bond_orders": "Charges, Wiberg's bond orders (both in intrinsic atomic orbitals) and frontier levels are ωB97M-V's in SMD. Atoms are numbered by their lines in that point's own structure, and angles are in degrees.", "free_energies": "A free energy adds to each method's energy the zero-point and thermal terms of a rigid rotor and harmonic oscillator, with Grimme's free-rotor entropy for soft modes, at 1 mol/L. Each state is the lowest arrangement that was found for it, with no symmetry number or entropy of conformers, so values are for one bond. Changes of conformer and of hydrogen bonds, the moves of protons away from an intermediate's centre or within the reactants' and products' complexes, and a metal's uptake of water are all taken to be fast.", "barriers_and_rates": "The barrier is the largest rise in free energy along the path, from the separate reactants, their complex, or any intermediate that is reached before that rise's top. B3LYP-D4, with estimated thermal terms, judges which minima off the path are so reached. But where such a minimum seemed deep enough to raise the barrier, and its way in lay within about 30 kJ/mol of that top, ωB97M-V at 25 °C settles it for all methods. Every method's barrier is along the path that is lowest by ωB97M-V, which needn't be its own lowest. Rates are Eyring's, with no tunnelling or recrossing. The continuum is that of pure water at 25 °C at every temperature, which is a rough stand-in for a hot or concentrated bath, and its own entropy is counted in the energy. Bringing molecules together costs a gas's entropy here, so a barrier from the separate reactants probably grows too fast with temperature, by roughly 15 kJ/mol in 100 K, and these rates give no reliable activation energy."}, "known_errors": "These calculations missed their check against measurements, in every method. On 31 measured rates of molecules in water, ωB97M-V's barriers are 13 kJ/mol (17%) off on average, which is over a hundredfold in rate. It orders 49 of 53 clearly different pairs of molecules' rates rightly, but its differences are about as far off as the measured ones are large. Against 19 etch rates of Si, Ge and their compounds, each taken as one site's barrier, it's 27 kJ/mol (30%) off, and orders only 16 of 21 clear pairs rightly, so it doesn't predict selectivities. Its 22 activation energies are 30 kJ/mol (51%) too low on average. No molecule tested an oxidation, fluoride's attack on Si, or any bond of Si or Ge but Si–O, and nothing tested HfO₂, ZrO₂, a low-k film or any III–V compound but AlN. In our own tests, three new searches in place of the one, with an earlier and less thorough way of following them up, moved 102 barriers by 4 kJ/mol (6%) on average, 13 of them by over 10, and by at most 26. Converging and vibrating the structures again in a triple-zeta basis on every atom moved 21 smaller cases' barriers by 1.2 kJ/mol (1.4%) on average, and by at most 4. The forces leave out the grid's response. Adding it, on a finer grid, moved 34 structures' free energies by 0.3 kJ/mol on average (0.4% of a typical barrier), and by at most 3.", "separate_reactants": {"about": "The zero of every level is the cluster alone at 1 mol/L, and the etchant together with its waters at 13.8 mol/L, which is pure water's 55.3 shared among such clusters, each in the continuum.", "cluster": {"centre": "Si2", "centre's_charge": 1.74, "centre's_neighbours": [{"atoms": "Si2–As5", "group": "AsH₂, which leaves", "length_ang": 2.336, "bond_order": 1.01, "charge": -0.01}, {"atoms": "Si2–F1", "group": "F", "length_ang": 1.605, "bond_order": 0.64, "charge": -0.58, "hydrogen_bonds_accepted": 0, "angle_from_the_leaving_atom": 117}, {"atoms": "Si2–F3", "group": "F", "length_ang": 1.605, "bond_order": 0.64, "charge": -0.58, "hydrogen_bonds_accepted": 0, "angle_from_the_leaving_atom": 112}, {"atoms": "Si2–F4", "group": "F", "length_ang": 1.605, "bond_order": 0.64, "charge": -0.58, "hydrogen_bonds_accepted": 0, "angle_from_the_leaving_atom": 112}], "highest_filled_eV": -10.052, "lowest_empty_eV": 0.821}, "etchant_with_its_waters": {"molecules": "4 H₂O", "highest_filled_eV": -11.552}}, "mechanism": "associative: the centre takes a new group, and the bond breaks afterwards", "lowest_path_found": [{"point": "the reactants' complex", "molecules": "AsSiH₂F₃ + 4 H₂O", "free_energy_at_25_C_kJ_per_mol": {"ωB97M-V": 28.6, "PBE0-D3(BJ)": 31.8, "r²SCAN-D4": 27.3, "LC-ωPBE-D3(BJ)": 30.3, "CCSD(T)": 34.9, "ωB97M-V in C-PCM": 29.4}, "energy_without_thermal_terms_by_ωB97M-V_kJ_per_mol": -18.5, "centre": "Si2", "centre's_charge": 1.71, "centre's_neighbours": [{"atoms": "Si2–As5", "group": "AsH₂, which leaves", "length_ang": 2.346, "bond_order": 0.99, "charge": -0.03}, {"atoms": "Si2–F1", "group": "F", "length_ang": 1.629, "bond_order": 0.6, "charge": -0.6, "hydrogen_bonds_accepted": 0, "angle_from_the_leaving_atom": 105}, {"atoms": "Si2–F3", "group": "F", "length_ang": 1.609, "bond_order": 0.63, "charge": -0.58, "hydrogen_bonds_accepted": 0, "angle_from_the_leaving_atom": 117}, {"atoms": "Si2–F4", "group": "F", "length_ang": 1.609, "bond_order": 0.63, "charge": -0.58, "hydrogen_bonds_accepted": 0, "angle_from_the_leaving_atom": 123}]}, {"point": "saddle 1", "what": "Between the two ends of its descents, Si2–O7 forms.", "unstable_mode_per_cm": "124i", "that_mode_mostly_changes": ["Si2–O7"], "free_energy_at_25_C_kJ_per_mol": {"ωB97M-V": 28.5, "PBE0-D3(BJ)": 30.7, "r²SCAN-D4": 26.3, "LC-ωPBE-D3(BJ)": 28.8, "CCSD(T)": 36.2, "ωB97M-V in C-PCM": 29.5}, "energy_without_thermal_terms_by_ωB97M-V_kJ_per_mol": -19.7, "note": "By ωB97M-V, with the thermal terms, it lies under a neighbouring minimum, and so is no barrier from that side.", "centre": "Si2", "centre's_charge": 1.7, "centre's_neighbours": [{"atoms": "Si2–As5", "group": "AsH₂, which leaves", "length_ang": 2.351, "bond_order": 0.98, "charge": -0.05}, {"atoms": "Si2–F1", "group": "F", "length_ang": 1.616, "bond_order": 0.62, "charge": -0.58, "hydrogen_bonds_accepted": 0, "angle_from_the_leaving_atom": 125}, {"atoms": "Si2–F3", "group": "F", "length_ang": 1.616, "bond_order": 0.62, "charge": -0.59, "hydrogen_bonds_accepted": 0, "angle_from_the_leaving_atom": 119}, {"atoms": "Si2–F4", "group": "F", "length_ang": 1.642, "bond_order": 0.58, "charge": -0.61, "hydrogen_bonds_accepted": 0, "angle_from_the_leaving_atom": 101}, {"atoms": "Si2–O7", "group": "OH₂", "length_ang": 2.286, "bond_order": 0.22, "charge": -0.71, "hydrogen_bonds_accepted": 1, "angle_from_the_leaving_atom": 83}]}, {"point": "intermediate 1", "what": "an adduct", "molecules": "AsSiH₄OF₃ + 3 H₂O", "free_energy_at_25_C_kJ_per_mol": {"ωB97M-V": 18.7, "PBE0-D3(BJ)": 17.1, "r²SCAN-D4": 9.4, "LC-ωPBE-D3(BJ)": 12.4, "CCSD(T)": 27.1, "ωB97M-V in C-PCM": 19.8}, "energy_without_thermal_terms_by_ωB97M-V_kJ_per_mol": -28.9, "centre": "Si2", "centre's_charge": 1.72, "centre's_neighbours": [{"atoms": "Si2–As5", "group": "AsH₂, which leaves", "length_ang": 2.373, "bond_order": 0.91, "charge": -0.13}, {"atoms": "Si2–F1", "group": "F", "length_ang": 1.717, "bond_order": 0.48, "charge": -0.63, "hydrogen_bonds_accepted": 1, "angle_from_the_leaving_atom": 91}, {"atoms": "Si2–F3", "group": "F", "length_ang": 1.693, "bond_order": 0.51, "charge": -0.65, "hydrogen_bonds_accepted": 0, "angle_from_the_leaving_atom": 93}, {"atoms": "Si2–F4", "group": "F", "length_ang": 1.641, "bond_order": 0.6, "charge": -0.6, "hydrogen_bonds_accepted": 0, "angle_from_the_leaving_atom": 119}, {"atoms": "Si2–O8", "group": "OH₂", "length_ang": 1.734, "bond_order": 0.57, "charge": -0.73, "hydrogen_bonds_accepted": 0, "angle_from_the_leaving_atom": 127}]}, {"point": "saddle 2", "what": "Between the two ends of its descents, H17 moves from O8 to O7.", "unstable_mode_per_cm": "470i", "that_mode_mostly_changes": ["O8–H17", "O7–H17"], "free_energy_at_25_C_kJ_per_mol": {"ωB97M-V": 18.4, "PBE0-D3(BJ)": 14.8, "r²SCAN-D4": 5.8, "LC-ωPBE-D3(BJ)": 10.8, "CCSD(T)": 29.0, "ωB97M-V in C-PCM": 20.6}, "energy_without_thermal_terms_by_ωB97M-V_kJ_per_mol": -23.2, "note": "By ωB97M-V, with the thermal terms, it lies under a neighbouring minimum, and so is no barrier from that side.", "centre": "Si2", "centre's_charge": 1.72, "centre's_neighbours": [{"atoms": "Si2–As5", "group": "AsH₂, which leaves", "length_ang": 2.379, "bond_order": 0.9, "charge": -0.15}, {"atoms": "Si2–F1", "group": "F", "length_ang": 1.727, "bond_order": 0.47, "charge": -0.63, "hydrogen_bonds_accepted": 1, "angle_from_the_leaving_atom": 91}, {"atoms": "Si2–F3", "group": "F", "length_ang": 1.703, "bond_order": 0.5, "charge": -0.65, "hydrogen_bonds_accepted": 0, "angle_from_the_leaving_atom": 92}, {"atoms": "Si2–F4", "group": "F", "length_ang": 1.646, "bond_order": 0.59, "charge": -0.61, "hydrogen_bonds_accepted": 0, "angle_from_the_leaving_atom": 119}, {"atoms": "Si2–O8", "group": "OH", "length_ang": 1.704, "bond_order": 0.62, "charge": -0.79, "hydrogen_bonds_accepted": 1, "angle_from_the_leaving_atom": 127}], "other_changing_bonds": [{"atoms": "O7–H17", "length_ang": 1.185, "bond_order": 0.44}, {"atoms": "O8–H17", "length_ang": 1.229, "bond_order": 0.39}]}, {"point": "intermediate 2", "what": "an adduct", "molecules": "AsSiH₃OF₃⁻ + H₃O⁺ + 2 H₂O", "free_energy_at_25_C_kJ_per_mol": {"ωB97M-V": 20.6, "PBE0-D3(BJ)": 15.1, "r²SCAN-D4": 10.7, "LC-ωPBE-D3(BJ)": 12.8, "CCSD(T)": 33.1, "ωB97M-V in C-PCM": 27.1}, "energy_without_thermal_terms_by_ωB97M-V_kJ_per_mol": -36.7, "centre": "Si2", "centre's_charge": 1.72, "centre's_neighbours": [{"atoms": "Si2–As5", "group": "AsH₂, which leaves", "length_ang": 2.378, "bond_order": 0.88, "charge": -0.15}, {"atoms": "Si2–F1", "group": "F", "length_ang": 1.644, "bond_order": 0.59, "charge": -0.6, "hydrogen_bonds_accepted": 0, "angle_from_the_leaving_atom": 126}, {"atoms": "Si2–F3", "group": "F", "length_ang": 1.712, "bond_order": 0.5, "charge": -0.65, "hydrogen_bonds_accepted": 0, "angle_from_the_leaving_atom": 92}, {"atoms": "Si2–F4", "group": "F", "length_ang": 1.733, "bond_order": 0.46, "charge": -0.63, "hydrogen_bonds_accepted": 1, "angle_from_the_leaving_atom": 90}, {"atoms": "Si2–O9", "group": "OH", "length_ang": 1.697, "bond_order": 0.65, "charge": -0.86, "hydrogen_bonds_accepted": 1, "angle_from_the_leaving_atom": 119}]}, {"point": "saddle 3", "what": "Between the two ends of its descents, Si2–As5 breaks, H13 moves from O6 to O7 and H18 moves from O7 to As5.", "unstable_mode_per_cm": "1089i", "that_mode_mostly_changes": ["O7–H18", "As5–H18"], "free_energy_at_25_C_kJ_per_mol": {"ωB97M-V": 55.5, "PBE0-D3(BJ)": 44.0, "r²SCAN-D4": 36.6, "LC-ωPBE-D3(BJ)": 41.4, "CCSD(T)": 68.1, "ωB97M-V in C-PCM": 57.8}, "energy_without_thermal_terms_by_ωB97M-V_kJ_per_mol": 16.6, "centre": "Si2", "centre's_charge": 1.85, "centre's_neighbours": [{"atoms": "Si2–As5", "group": "AsH₃, which leaves", "length_ang": 2.49, "bond_order": 0.65, "charge": -0.01}, {"atoms": "Si2–F1", "group": "F", "length_ang": 1.64, "bond_order": 0.58, "charge": -0.6, "hydrogen_bonds_accepted": 0, "angle_from_the_leaving_atom": 90}, {"atoms": "Si2–F3", "group": "F", "length_ang": 1.681, "bond_order": 0.54, "charge": -0.63, "hydrogen_bonds_accepted": 0, "angle_from_the_leaving_atom": 178}, {"atoms": "Si2–F4", "group": "F", "length_ang": 1.642, "bond_order": 0.58, "charge": -0.6, "hydrogen_bonds_accepted": 0, "angle_from_the_leaving_atom": 88}, {"atoms": "Si2–O9", "group": "OH", "length_ang": 1.668, "bond_order": 0.7, "charge": -0.88, "hydrogen_bonds_accepted": 1, "angle_from_the_leaving_atom": 88}], "other_changing_bonds": [{"atoms": "As5–H18", "length_ang": 1.773, "bond_order": 0.54}, {"atoms": "O7–H13", "length_ang": 1.021, "bond_order": 0.67}, {"atoms": "O7–H18", "length_ang": 1.255, "bond_order": 0.38}], "other_imaginary_modes_counted_as_real_per_cm": ["11i"]}, {"point": "the products' complex", "molecules": "SiH₂O₂F₃⁻ + AsH₃ + H₃O⁺ + H₂O", "free_energy_at_25_C_kJ_per_mol": {"ωB97M-V": -54.8, "PBE0-D3(BJ)": -47.6, "r²SCAN-D4": -62.9, "LC-ωPBE-D3(BJ)": -56.9, "CCSD(T)": -44.4, "ωB97M-V in C-PCM": -47.1}, "energy_without_thermal_terms_by_ωB97M-V_kJ_per_mol": -101.7, "centre": "Si2", "centre's_charge": 2.01, "centre's_neighbours": [{"atoms": "Si2–As5", "group": "AsH₃, which leaves", "length_ang": 5.169, "bond_order": 0, "charge": 0.13}, {"atoms": "Si2–F1", "group": "F", "length_ang": 1.685, "bond_order": 0.51, "charge": -0.65, "hydrogen_bonds_accepted": 0}, {"atoms": "Si2–F3", "group": "F", "length_ang": 1.705, "bond_order": 0.51, "charge": -0.65, "hydrogen_bonds_accepted": 0}, {"atoms": "Si2–F4", "group": "F", "length_ang": 1.639, "bond_order": 0.6, "charge": -0.6, "hydrogen_bonds_accepted": 0}, {"atoms": "Si2–O7", "group": "OH", "length_ang": 1.693, "bond_order": 0.64, "charge": -0.86, "hydrogen_bonds_accepted": 1}, {"atoms": "Si2–O8", "group": "OH", "length_ang": 1.677, "bond_order": 0.68, "charge": -0.89, "hydrogen_bonds_accepted": 1}]}], "barrier": {"at_25_C_kJ_per_mol": {"ωB97M-V": 55.5, "PBE0-D3(BJ)": 44.0, "r²SCAN-D4": 36.6, "LC-ωPBE-D3(BJ)": 41.4, "CCSD(T)": 68.1, "ωB97M-V in C-PCM": 57.8}, "range_over_the_methods_kJ_per_mol": 31.5, "that_range_as_percent_of_ωB97M-V's_barrier": 57, "by_ωB97M-V_it_runs": "from the separate reactants to saddle 3", "its_parts_by_ωB97M-V_kJ_per_mol": {"energy_in_a_vacuum": 55.9, "the_continuum": -39.3, "zero_point_energy": -5.6, "thermal_enthalpy": -1.5, "minus_T_times_entropy": 46.0}, "the_same_rise_by_the_structures'_B3LYP-D4_kJ_per_mol": 53.3}, "rates": [{"celsius": 25, "barrier_by_ωB97M-V_kJ_per_mol": 55.5, "log10_of_the_rate_per_second_in_pure_water": {"ωB97M-V": 3.1, "PBE0-D3(BJ)": 5.1, "r²SCAN-D4": 6.4, "LC-ωPBE-D3(BJ)": 5.5, "CCSD(T)": 0.9, "ωB97M-V in C-PCM": 2.7}}, {"celsius": 80, "barrier_by_ωB97M-V_kJ_per_mol": 64.6, "log10_of_the_rate_per_second_in_pure_water": {"ωB97M-V": 3.3, "PBE0-D3(BJ)": 5.0, "r²SCAN-D4": 6.1, "LC-ωPBE-D3(BJ)": 5.4, "CCSD(T)": 1.4, "ωB97M-V in C-PCM": 3.0}}, {"celsius": 160, "barrier_by_ωB97M-V_kJ_per_mol": 77.9, "log10_of_the_rate_per_second_in_pure_water": {"ωB97M-V": 3.6, "PBE0-D3(BJ)": 4.9, "r²SCAN-D4": 5.8, "LC-ωPBE-D3(BJ)": 5.3, "CCSD(T)": 2.0, "ωB97M-V in C-PCM": 3.3}}], "other_minima": [{"point": "intermediate 3", "what": "an adduct", "molecules": "AsSiH₄OF₃ + 3 H₂O", "free_energy_at_25_C_kJ_per_mol": {"ωB97M-V": 17.8, "PBE0-D3(BJ)": 19.8, "r²SCAN-D4": 13.6, "LC-ωPBE-D3(BJ)": 4.3, "CCSD(T)": 29.0, "ωB97M-V in C-PCM": 33.6}, "energy_without_thermal_terms_by_ωB97M-V_kJ_per_mol": -24.0, "centre": "Si2", "centre's_charge": 1.84, "centre's_neighbours": [{"atoms": "Si2–As5", "group": "AsH₃, which leaves", "length_ang": 2.457, "bond_order": 0.66, "charge": 0.39}, {"atoms": "Si2–F1", "group": "F", "length_ang": 1.702, "bond_order": 0.49, "charge": -0.61, "hydrogen_bonds_accepted": 1, "angle_from_the_leaving_atom": 86}, {"atoms": "Si2–F3", "group": "F", "length_ang": 1.633, "bond_order": 0.6, "charge": -0.59, "hydrogen_bonds_accepted": 0, "angle_from_the_leaving_atom": 120}, {"atoms": "Si2–F4", "group": "F", "length_ang": 1.68, "bond_order": 0.52, "charge": -0.63, "hydrogen_bonds_accepted": 0, "angle_from_the_leaving_atom": 83}, {"atoms": "Si2–O9", "group": "OH", "length_ang": 1.63, "bond_order": 0.79, "charge": -0.93, "hydrogen_bonds_accepted": 0, "angle_from_the_leaving_atom": 121}], "imaginary_modes_counted_as_real_per_cm": ["22i"]}], "net_reaction": {"about": "That bond's reaction with the neutral reagent, between separate molecules in the continuum with no explicit water, each at 1 mol/L but for water, which is pure. Against eight measured equilibria, ωB97M-V's net reactions are 28 kJ/mol (109%) too favourable for the four in which HF replaces a borate's OH, and 6 (47%) off on average for the rest.", "smiles": "F[Si](F)(F)[AsH2] + O >> O[Si](F)(F)F + [AsH3]", "free_energy_at_25_C_kJ_per_mol": {"ωB97M-V": -80.6, "PBE0-D3(BJ)": -70.0, "r²SCAN-D4": -82.9, "LC-ωPBE-D3(BJ)": -75.3, "CCSD(T)": -82.5, "ωB97M-V in C-PCM": -91.2}, "energy_without_thermal_terms_by_ωB97M-V_kJ_per_mol": -65.0}, "other_saddles_or_held_points": {"about": "These are the structures' own B3LYP-D4 energies, with no thermal terms, above the reactants' complex. None is on the paths above.", "list": [{"between": ["intermediate 3", "an adduct"], "is_a_saddle": true, "energy_kJ_per_mol": 27.5, "changing_bonds_ang": ["Si–O 2.88"]}, {"between": ["intermediate 3", "intermediate 2"], "is_a_saddle": true, "energy_kJ_per_mol": 27.8, "changing_bonds_ang": ["As–H 1.70", "O–H 1.34"]}, {"between": ["intermediate 2", "an adduct"], "is_a_saddle": true, "energy_kJ_per_mol": 31.3, "changing_bonds_ang": ["Si–O 2.47", "O–H 1.42", "O–H 1.07"]}, {"between": ["intermediate 1", "an adduct"], "is_a_saddle": true, "energy_kJ_per_mol": 35.8, "changing_bonds_ang": ["Si–O 2.64"]}, {"between": ["the reactants' complex", "intermediate 2"], "is_a_saddle": true, "energy_kJ_per_mol": 36.5, "changing_bonds_ang": ["Si–O 2.28"]}, {"between": ["the reactants' complex", "an adduct"], "is_a_saddle": true, "energy_kJ_per_mol": 36.8, "changing_bonds_ang": ["Si–O 2.77", "Si–O 1.93"]}, {"between": ["the products' complex", "an adduct"], "is_a_saddle": true, "energy_kJ_per_mol": 51.9, "changing_bonds_ang": ["Si–As 2.49", "As–H 1.79", "O–H 1.24", "O–H 1.02", "O–H 1.57"]}, {"between": ["intermediate 2", "an adduct"], "is_a_saddle": true, "energy_kJ_per_mol": 52.6, "changing_bonds_ang": ["Si–O 2.51"]}, {"between": ["the products' complex", "intermediate 1"], "is_a_saddle": true, "energy_kJ_per_mol": 56.2, "changing_bonds_ang": ["Si–As 2.41", "As–H 1.72", "O–H 1.32"]}, {"between": ["the products' complex", "an adduct"], "is_a_saddle": true, "energy_kJ_per_mol": 59.2, "changing_bonds_ang": ["Si–As 2.49", "As–H 1.81", "O–H 1.22"]}]}, "starts_in_the_search": 8516, "series": ["SiF₃ bound to a dopant, in which what changes is the group that leaves", "SiF₃–AsH₂ with each etchant"], "structures_ang": {"the separate cluster": ["F -1.300 -0.620 1.153", "Si 0.124 0.010 0.760", "F 0.195 1.382 1.590", "F 1.194 -0.956 1.465", "As 0.564 0.317 -1.513", "H 0.035 -1.090 -1.782", "H -0.812 0.956 -1.673"], "the reactants' complex": ["F -2.397 -2.660 -0.553", "Si -1.011 -1.809 -0.458", "F -1.514 -0.600 0.478", "F -0.135 -2.812 0.446", "As -0.470 -1.293 -2.681", "O 1.056 -0.425 -0.119", "O 0.250 2.046 -1.046", "O 1.079 0.459 2.425", "O -0.484 2.541 1.568", "H 0.933 -1.863 -2.539", "H -1.059 -2.609 -3.176", "H 1.140 -0.184 0.845", "H 1.891 -0.848 -0.370", "H -0.482 1.889 -1.661", "H 0.596 1.147 -0.836", "H 0.561 -0.104 3.020", "H 0.497 1.237 2.229", "H -0.271 2.463 0.605", "H -0.180 3.425 1.825"], "saddle 1": ["F -0.864 -2.229 -1.562", "Si -0.189 -0.793 -1.864", "F -1.109 0.379 -1.238", "F -0.702 -0.637 -3.416", "As 2.118 -0.414 -2.121", "O -1.125 2.067 2.141", "O 0.374 -0.930 0.348", "O -1.703 -0.600 1.952", "O 1.374 1.584 1.070", "H 2.162 -1.186 -3.433", "H 2.503 -1.619 -1.278", "H -1.646 2.632 1.550", "H -0.230 2.013 1.724", "H 0.878 -1.723 0.591", "H -0.429 -0.899 0.953", "H -2.552 -0.745 1.505", "H -1.616 0.384 2.040", "H 1.600 2.047 0.249", "H 1.154 0.669 0.787"], "intermediate 1": ["F 0.268 1.558 -1.081", "Si -1.142 0.582 -1.003", "F -2.530 -0.362 -0.781", "F -2.063 1.935 -1.120", "As -0.527 -0.570 -2.984", "O 2.895 0.878 -0.610", "O -2.038 -1.380 2.139", "O -0.691 0.190 0.625", "O 1.540 0.531 1.709", "H -0.895 -1.950 -2.460", "H 0.942 -0.705 -2.611", "H 3.155 0.044 -1.030", "H 2.028 1.099 -1.005", "H -1.583 -1.503 2.989", "H 0.244 0.384 1.072", "H -1.243 -0.454 1.200", "H -2.127 -2.275 1.772", "H 1.594 1.351 2.227", "H 2.173 0.648 0.952"], "saddle 2": ["F -0.605 1.355 1.165", "Si 0.444 1.503 -0.198", "F 1.422 1.650 -1.585", "F -0.356 2.880 -0.618", "As 2.328 1.674 1.243", "O -1.158 -0.827 2.704", "O -1.606 -1.591 0.257", "O -0.244 0.078 -0.831", "O 0.503 -0.945 -3.148", "H 3.226 0.764 0.417", "H 1.890 0.563 2.185", "H -1.924 -0.694 3.284", "H -0.920 0.066 2.377", "H -1.534 -1.404 1.251", "H -2.541 -1.480 0.015", "H 0.090 -0.274 -1.710", "H -0.963 -0.750 -0.276", "H 0.568 -1.912 -3.092", "H 1.382 -0.655 -3.441"], "intermediate 2": ["F -0.850 3.343 -0.118", "Si -0.766 1.740 0.241", "F -1.895 1.960 1.509", "F 0.403 1.549 -1.025", "As -2.095 0.023 -0.732", "O 1.660 -0.944 0.927", "O 2.264 -0.364 -1.493", "O -0.347 -2.549 0.817", "O 0.441 1.307 1.352", "H -3.455 0.662 -0.510", "H -1.970 0.474 -2.177", "H 0.894 -1.629 0.895", "H 1.979 -1.020 -2.150", "H 1.589 0.350 -1.526", "H 1.975 -0.819 -0.044", "H -0.186 -3.348 0.288", "H -1.010 -2.034 0.310", "H 0.146 1.351 2.275", "H 1.223 -0.053 1.161"], "saddle 3": ["F 0.240 -0.442 3.566", "Si 1.179 -0.011 2.292", "F 2.559 -0.528 3.101", "F 1.733 1.535 2.296", "As -0.835 0.828 1.091", "O 0.059 -0.123 -3.004", "O -0.808 1.955 -1.718", "O -0.153 -1.984 -1.048", "O 1.438 -1.048 1.012", "H -1.500 1.781 2.059", "H -1.858 -0.282 1.162", "H -1.726 2.149 -1.978", "H -0.505 1.162 -2.284", "H -0.034 -0.846 -2.327", "H -0.483 -0.401 -3.758", "H -1.063 -1.994 -0.715", "H 0.384 -1.643 -0.295", "H -0.849 1.515 -0.543", "H 2.220 -1.621 1.091"], "the products' complex": ["F -0.464 1.218 0.671", "Si 1.094 1.291 1.309", "F 2.678 1.401 1.929", "F 0.881 2.884 1.634", "As -2.197 0.130 -2.503", "O -0.173 -2.158 1.113", "O 1.691 0.806 -0.198", "O 0.670 0.124 2.437", "O 0.500 -1.260 -1.153", "H -3.414 0.301 -1.608", "H -3.002 -0.228 -3.742", "H 0.046 -1.386 1.693", "H -2.089 1.607 -2.845", "H 1.008 -0.416 -0.856", "H 2.657 0.732 -0.243", "H -0.309 -0.940 -1.638", "H 1.380 -0.110 3.053", "H 0.171 -1.702 -0.261", "H -1.130 -2.292 1.207"], "intermediate 3": ["F 0.884 0.720 -0.680", "Si 1.829 0.645 0.734", "F 2.778 1.847 0.167", "F 2.933 0.297 1.951", "As 2.272 -1.686 0.096", "O -1.022 -0.953 -1.856", "O -1.784 1.837 0.940", "O -3.171 -0.111 -0.383", "O 0.627 1.006 1.773", "H 3.719 -1.949 -0.181", "H 1.952 -2.643 1.201", "H -1.054 -0.760 -2.806", "H -0.312 -0.380 -1.506", "H -2.335 1.149 0.485", "H -2.304 2.114 1.709", "H -3.851 0.256 -0.969", "H 1.556 -2.232 -1.097", "H -0.260 1.279 1.409", "H -2.457 -0.436 -0.987"]}, "run_times": ["search by a learned potential (OrbMol-v2) plus a model of solvation, 2 runs (12 to 19 atoms): 287 to 1,110 s each on 16 vCPUs (AMD EPYC, Intel Xeon).", "convergence of saddles, with the descents to their ends, by B3LYP-D4 in C-PCM water, in PySCF, 13 runs (19 atoms): 304 to 899 s each on 8 vCPUs (AMD EPYC, Intel Xeon).", "relaxation of the lowest candidates by B3LYP-D4 in C-PCM water, in PySCF, 6 runs (19 atoms): 264 to 748 s each on 8 vCPUs (AMD EPYC, Intel Xeon).", "vibrations by B3LYP-D4 in C-PCM water, in PySCF, 8 runs (19 atoms): 209 to 503 s each on 16 vCPUs (AMD EPYC, Intel Xeon).", "def2-TZVPD single points in PySCF, in four functionals in SMD water, and in ωB97M-V also in C-PCM and a vacuum, 20 runs (3 to 19 atoms): 18 to 618 s each on 4 vCPUs (AMD EPYC).", "search by a learned potential (OrbMol-v2) plus a model of solvation, 4 runs (3 to 7 atoms): 10 to 93 s each on 4 vCPUs (AMD EPYC).", "relaxation of the lowest candidates by B3LYP-D4 in C-PCM water, in PySCF, 5 runs (3 to 12 atoms): 16 to 133 s each on 4 vCPUs (AMD EPYC).", "vibrations by B3LYP-D4 in C-PCM water, in PySCF, 5 runs (3 to 12 atoms): 7 to 235 s each on 4 vCPUs (AMD EPYC, Intel Xeon)."]}